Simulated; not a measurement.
{"formula": "La2V2N3", "space_group": "C2/m", "property": "plasma frequency and Fermi velocity", "method": {"name": "r²SCAN", "program": "The DFT code and BoltzTraP2 26.3.1", "known_error": "In our tests on 28 metals, its plasma frequencies missed the measured ones by 13% in the median and were mostly too high, most of all in the magnets Fe and FeSn, at 1.7 and 2.6 times the measured."}, "notes": ["BoltzTraP2 interpolated the bands from 736 irreducible k-points. The sums over the Fermi surface are at 300 K, without spin–orbit coupling. The plasma frequency is Drude's, unscreened. All electrons are taken to have one mean free path λ, which isn't calculated. Correlations that make electrons heavier are left out.", "These are the figures of the magnetic order that is given, and can change much with that order.", "The remaining notes are on the crystal's structure and ground state.", "r²SCAN can give a metal moments that are too large, or that the real one lacks, and can choose the wrong order."], "values": {"plasma_frequency_eV": 2.29, "rms_fermi_velocity_1e5_m_per_s": 2.43, "resistivity_times_mean_free_path_1e-16_ohm_m2": 24.6, "lowest_plasma_frequency_eV": 1.85, "highest_plasma_frequency_eV": 2.55, "resistivity_times_mean_free_path_along_best_axis_1e-16_ohm_m2": 21.1, "resistivity_times_mean_free_path_along_worst_axis_1e-16_ohm_m2": 33.6}, "structure": {"cell": {"a": 11.875, "b": 3.402, "c": 5.729, "beta": 117.25}, "sites": [["La", "4i", 0.3972, 0, 0.1898], ["V", "4i", 0.1641, 0, 0.3262], ["N", "2a", 0, 0, 0], ["N", "4i", 0.2574, 0, 0.7162]], "relaxed_in": "r²SCAN", "starting_structure": "a calculated one from the Alexandria database"}, "ground_state": {"method": "r²SCAN", "program": "dft", "energy_above_hull_meV_per_atom": 75, "magnetic_order": "antiferromagnetic"}, "notes_on_the_results": {"notes": ["The plasma frequency is 2.55 eV at 19° from the normal to the bc plane, 2.41 along b and 1.85 at 19° from c, with a root mean square of 2.29. On their own k-mesh, these sums have 0.50 states per eV and atom at the Fermi level.", "The resistivity times λ is 21.1 × 10⁻¹⁶ Ω m² at 11° from the normal to the bc plane, 22.3 along b and 33.6 at 11° from c, with a harmonic mean of 24.6."]}, "run_times": {"this_property": ["r²SCAN single point with band energies, 5 runs (14 atoms, 480 k-points, spin-polarised): from 18 s (bands at 104 k-points) to 93 s (bands at 736 k-points) on 16 vCPUs, summing to 5.4 min.", "BoltzTraP2, band interpolation and Boltzmann transport, 3 runs (14 atoms, 12 bands): from 5 s (104 irreducible k-points) to 6 s (736 irreducible k-points) on 4 vCPUs (AMD EPYC), summing to 16 s.", "Together these used 87 vCPU-minutes."]}}